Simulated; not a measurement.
{"step": "C2H5* → C2H4* + H*", "face": "IrAl(110)", "about": "Part of a network of reactions for the thermal atomic layer deposition of IrAl on itself. The slab was cut from the crystal at rev-vdW-DF2's lattice (a = 3.006 Å), and is 6.5 Å thick, with its lowest 50% of atoms held and Al and Ir outermost. In rev-vdW-DF2 it had the lowest surface energy, by only 1 to 3%, of 8 endings of 5 low-index faces that aren't polar, each in its smallest cell, at chemical potentials midway between those of the film's equilibria with its two neighbouring solids. In rev-vdW-DF2's tests of this slab with Cl, CO and an adatom, a finer k-mesh than the energies' moved an energy of adsorption by up to 0.04 eV (2.2%), a wider cell (where the site was the same) by 0.02 eV (1.0%), and more held layers by 0.08 eV (4.1%), where the percentages are of those energies' mean size.", "method": "Plane-wave PAW DFT in our DFT code. rev-vdW-DF2 made the structures and vibrations, from starts that learned potentials proposed, and r²SCAN+rVV10, optB88-vdW and RPBE are single points on those structures. optB88-vdW is close kin to rev-vdW-DF2, so their agreement shows little, and RPBE has no dispersion, so it binds large fragments too weakly. A star marks what is adsorbed. Each fragment is alone in its cell on a clean face, where a film that grows is crowded and rough. Energies are electronic, with no zero-point energy unless they say so. The slab is Al32Ir32, with its lowest 32 atoms held, in a cell of 1.02 nm² by 22.5 Å, with a dipole correction. Its k-mesh is 2×2 shifted for structures and 3×3 for energies, which are extrapolated from a Gaussian smearing of 0.2 eV. Each energy had a search for lower electronic states. rev-vdW-DF2's also tested for a magnet, and the other methods have spin only where it found one. Wavenumbers are with the slab held still, so by the reduced mass the stretch of a bond to one of its atoms is too low, by up to about half where that atom is much the lighter. Reactants and products are each at their lowest found, and apart, from runs that aren't among those timed here. Atoms count as bonded within 1.22 times the sum of their covalent radii plus 0.1 Å, and hollows of different stacking aren't told apart.", "search": "The learned potential PET-MAD began 18 scans and 40 guesses with the bonds half made, and refined the lowest, which it also tried at 24 other places. Another learned potential climbed from 32 copies of the lowest tops. DFT tried 2 of the lowest paths, and a lower one may exist. Moves between sites and conformers are taken to be faster than the step. One calculator jumped between all these structures, which is the likely cause of any warning on its trajectory's energy.", "known_errors": ["Against 15 barriers of small molecules on Ru, Rh, Ir and NiAl, derived from measurements (three are those of functionals that match molecular beams, one of them RPBE), the mean absolute error was 0.41 eV (46% of the mean size) in rev-vdW-DF2, 0.50 (55%) in r²SCAN+rVV10, 0.35 (39%) in optB88-vdW and 0.16 (18%) in RPBE. On average rev-vdW-DF2 put the 7 from the gas 0.56 eV (77%) too low, the 5 splittings on the surface 0.29 eV (31%) too low and the 3 recombinations 0.28 eV (22%) too high. In rev-vdW-DF2, 29 differences between them of over 0.2 eV (0.87 on average) were 58% off, and 86% had the right sign. So rev-vdW-DF2 missed our pass mark (0.2 eV and 25%, with differences under 50% off and 85% right in sign). RPBE met it. Trends between faces are barely tested. No measured case had a halogen, a precursor or a large ligand, or was on Mo or a silicide.", "A random 162 steps were searched again on PET-MAD alone, about three times as hard and from another seed. In rev-vdW-DF2 its top was over 0.1 eV lower (about 14% of a typical barrier) in 24, and that much higher in 11. Only 10 of the lower ones were converged saddles that lead to the products, and those were at most 0.5 eV lower.", "As a test of the program alone, VASP made r²SCAN+rVV10 single points on the same structures for 1099 steps of smaller fragments without spin. Its barriers differed from our DFT code's by a mean 0.004 eV (0.6% of their mean size), and by at most 0.03."], "outcome": "The top is a saddle that was converged on DFT's forces, with a negative curvature along its mode. DFT relaxations from its two sides gave the structures before and after it. Those could stop at 0.05 eV/Å, so either may be a shelf and no true minimum.", "top_above_the_reactants_eV": {"rev-vdW-DF2": 0.55, "r²SCAN+rVV10": 0.49, "optB88-vdW": 0.68, "RPBE": 0.7, "range": "0.21 eV, 35% of their mean size (0.19 eV without RPBE)"}, "reaction_energy_eV": {"rev-vdW-DF2": -0.64, "r²SCAN+rVV10": -0.8, "optB88-vdW": -0.52, "RPBE": -0.49, "range": "0.31 eV, 51% of their mean size (0.28 eV without RPBE)", "signs": "agree"}, "rates": {"about": "By transition-state theory, at kT/h over the highest in free energy of the top and the two sides, with no tunnelling, diffusion or count of equivalent paths. Where two fragments meet, a constant is per site, and is to be multiplied by both coverages. The adsorbate's atoms vibrate harmonically on a rigid slab, with imaginary modes and those under 50 cm⁻¹ raised to that, which understates the entropy of what is loosely bound.", "°C": [200, 300, 400], "forward": {"rev-vdW-DF2_zero_point_change_to_the_top_eV": -0.13, "rev-vdW-DF2_prefactor_over_the_top_at_300_°C_per_s": "1.0e+12", "log10_rate_constant_per_s": {"rev-vdW-DF2": [7.5, 8.3, 8.9], "r²SCAN+rVV10": [8.2, 8.9, 9.4], "optB88-vdW": [6.1, 7.2, 7.9], "RPBE": [5.9, 7.0, 7.8], "range": [2.3, 1.9, 1.6], "range_without_RPBE": [2.1, 1.7, 1.5]}}, "backward": {"rev-vdW-DF2_zero_point_change_to_the_top_eV": -0.02, "rev-vdW-DF2_prefactor_over_the_top_at_300_°C_per_s": "1.9e+12", "log10_rate_constant_per_s": {"rev-vdW-DF2": [-0.2, 2.0, 3.5], "r²SCAN+rVV10": [-1.2, 1.1, 2.8], "optB88-vdW": [-0.4, 1.9, 3.4], "RPBE": [-0.1, 2.0, 3.6], "range": [1.1, 0.9, 0.8], "range_without_RPBE": [1.0, 0.9, 0.7]}}}, "in_rev-vdW-DF2": {"apart": {"C2H5*": "C to 1 Ir", "C2H4*": "C to 1 Ir (×2)", "H*": "H to 1 Ir"}, "along_the_path": {"before": {"eV_against_the_top_on_the_structures_mesh": -0.61, "parting_C4–H6_Å": 1.1, "bonded": "C to 1 Ir"}, "top": {"eV_against_the_top_on_the_structures_mesh": 0.0, "parting_C4–H6_Å": 1.55, "bonded": "C to 1 Ir (×2); H to 1 Ir"}, "after": {"eV_against_the_top_on_the_structures_mesh": -0.45, "parting_C4–H6_Å": 2.38, "bonded": "C to 1 Ir; C to 1 Al and 1 Ir; H to 1 Ir"}}, "at_the_top": {"bonds_to_the_slab_Å": {"C1–Ir(s)": [2.17], "C4–Ir(s)": [2.37], "H6–Ir(s)": [1.64]}, "own_bonds_Å": {"C1–H2": 1.1, "C1–H3": 1.1, "C1–C4": 1.51, "C4–H5": 1.1, "C4–H7": 1.1}, "bader_charge_e": -0.17, "bader_charges_e": {"C1": -0.12, "H2": -0.01, "H3": 0.02, "C4": -0.1, "H5": 0.04, "H6": -0.03, "H7": 0.02}, "work_function_eV": {"clean": 5.22, "with_it": 4.67}, "d_band_centre_of_the_bonded_atoms_when_clean_eV": -1.69, "largest_move_of_a_slab_atom_Å": 0.18, "wavenumbers_cm-1": "811i 92 143 191 382 419 533 640 807 960 984 1046 1133 1192 1403 1425 2030 2925 2949 2986 3009", "structure_Å": "C1 0.00 0.00 1.99; H2 -0.93 0.40 2.41; H3 0.24 -0.93 2.53; C4 1.12 1.00 2.13; H5 0.98 1.72 2.96; H6 0.89 2.34 1.39; H7 2.12 0.55 2.28; Ir(s) -0.26 -0.54 -0.10; Ir(s) 1.41 1.82 -0.07"}}, "run_times": ["a search for a fragment's poses with the learned potential PET-MAD (71 atoms): 124 s on 16 vCPUs (AMD EPYC).", "a search for a step's saddles with the learned potential PET-MAD (71 atoms): 988 s on 16 vCPUs (Intel Xeon).", "rev-vdW-DF2 search for a saddle and its ends in our DFT code, with the learned potential PET-MAD choosing the steps (71 atoms): 439 s on 16 vCPUs (AMD EPYC).", "rev-vdW-DF2 relaxation of a slab in our DFT code (64 atoms): 18 s on 16 vCPUs (AMD EPYC).", "rev-vdW-DF2 single point on a slab in our DFT code, with a search for lower electronic states, 3 runs (64 to 71 atoms): 18 to 173 s each on 16 vCPUs (AMD EPYC).", "r²SCAN+rVV10 single point on a slab in our DFT code, with a search for lower electronic states, 2 runs (64 to 71 atoms): 67 to 69 s each on 16 vCPUs (AMD EPYC).", "optB88-vdW single point on a slab in our DFT code, with a search for lower electronic states, 2 runs (64 to 71 atoms): 24 to 47 s each on 16 vCPUs (AMD EPYC, Intel Xeon).", "RPBE single point on a slab in our DFT code, with a search for lower electronic states, 2 runs (64 to 71 atoms): 18 to 38 s each on 16 vCPUs (AMD EPYC, Intel Xeon).", "searches for saddles and their ends with a learned potential, and not DFT (71 atoms): 6 s on one shared H100.", "rev-vdW-DF2 force constants of an adsorbate by finite differences in our DFT code, 2 runs (71 atoms): 155 to 208 s each on 16 vCPUs (AMD EPYC)."]}